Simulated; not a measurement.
{"series": "Core levels of the products of the adsorption of the hydrogen halides on hydroxylated monoclinic ZrO₂(-111), with 4.5 bridging OH per nm²", "what_changes": "the halogen", "about": "These values are gathered from the members' own records, and the series may have further members that aren't given here. A pair of members is compared in the methods that have both. The methods disagree on it if two put it in opposite orders, each by more than any stated margin, and it's otherwise too close to tell if one is within that margin. Signs are counted likewise. A percentage is null where the mean size is within the margin. Agreement between methods doesn't show that they're right.", "quantities": [{"quantity": "shift of the named atom's line from the free molecule's, in eV", "methods_and_checks": ["Plane-wave PAW DFT in VASP 6.6.1, as the difference of total energies with and without a core hole, corrected on a surface for the hole's periodic images. Each functional takes the same structure, which r²SCAN+rVV10 in our DFT code relaxed, mostly from a learned potential's proposal. Each element's binding energies are tied to one measured line, so the functionals' agreement on their size shows little, and it's their changes between members that test them. The runs have a frozen core, and on our test molecules r²SCAN's 2p shifts of Al, Si, P and S were on average 6 to 7% larger than all-electron PySCF's, by up to 0.6 eV, and some metals' were off by as large a share or more. A small shift whose initial- and final-state parts nearly cancel can be off by a larger one. A member with unlike atoms of an element gives the sort that its note names. Unless the quantity names an element, that atom can be of another element from one member to the next, as the one that binds comes first. Outside metals each face has its own zero, its vacuum level, so a change of binding energy between faces includes that of their potentials, and spectra wouldn't show it as it stands. Members can differ in their site and coverage, and their own records have the known errors."], "members": [{"member": "HF", "note": "1s of F, bonded to Zr of the surface; counted from free HF's F bonded to H; its sort is unchecked against measurements", "r²SCAN": -5.47, "HSE06": -5.55, "PBEsol": -5.43}, {"member": "HCl", "note": "2p3/2 of Cl, bonded to Zr of the surface; counted from free HCl's Cl bonded to H; its sort is unchecked against measurements", "r²SCAN": -4.5, "HSE06": -4.51, "PBEsol": -4.43}, {"member": "HBr", "note": "3d5/2 of Br, bonded to Zr of the surface; counted from free HBr's Br bonded to H; its sort is unchecked against measurements", "r²SCAN": -4.14, "HSE06": -4.13, "PBEsol": -4.06}, {"member": "HI", "note": "3d5/2 of I, bonded to Zr of the surface; counted from free HI's I bonded to H; its sort is unchecked against measurements", "r²SCAN": -3.86, "HSE06": -3.85, "PBEsol": -3.77}], "agreement": {"margin": 0.1, "all methods": {"on_each_member's_sign": {"agree": 4, "disagree": 0}, "on_each_pair's_order": {"agree": 6, "disagree": 0}}, "HSE06 against r²SCAN": {"on_each_member's_sign": {"agree": 4, "disagree": 0}, "on_each_pair's_order": {"agree": 6, "disagree": 0}, "mean_difference": -0.0175, "mean_absolute_difference_as_percent_of_the_mean_size": 0.6, "mean_absolute_difference_in_changes_between_members_as_percent_of_their_mean_size": 5.6}, "PBEsol against r²SCAN": {"on_each_member's_sign": {"agree": 4, "disagree": 0}, "on_each_pair's_order": {"agree": 6, "disagree": 0}, "mean_difference": 0.07, "mean_absolute_difference_as_percent_of_the_mean_size": 1.6, "mean_absolute_difference_in_changes_between_members_as_percent_of_their_mean_size": 3.1}}}, {"quantity": "shift from the substrate's own line, of a surface atom that the species has changed, in eV", "methods_and_checks": ["Plane-wave PAW DFT in VASP 6.6.1, as the difference of total energies with and without a core hole, corrected on a surface for the hole's periodic images. Each functional takes the same structure, which r²SCAN+rVV10 in our DFT code relaxed, mostly from a learned potential's proposal. Each element's binding energies are tied to one measured line, so the functionals' agreement on their size shows little, and it's their changes between members that test them. The runs have a frozen core, and on our test molecules r²SCAN's 2p shifts of Al, Si, P and S were on average 6 to 7% larger than all-electron PySCF's, by up to 0.6 eV, and some metals' were off by as large a share or more. A small shift whose initial- and final-state parts nearly cancel can be off by a larger one. A member with unlike atoms of an element gives the sort that its note names. Unless the quantity names an element, that atom can be of another element from one member to the next, as the one that binds comes first. Outside metals each face has its own zero, its vacuum level, so a change of binding energy between faces includes that of their potentials, and spectra wouldn't show it as it stands. Members can differ in their site and coverage, and their own records have the known errors."], "members": [{"member": "HF", "note": "3d5/2 of surface Zr bonded to 6 O, and to F of the species; its sort is unchecked against measurements", "r²SCAN": 0.16, "HSE06": 0.17, "PBEsol": 0.17}, {"member": "HCl", "note": "3d5/2 of surface Zr bonded to 6 O, and to Cl of the species; its sort is unchecked against measurements", "r²SCAN": 0.12, "HSE06": 0.13, "PBEsol": 0.12}, {"member": "HBr", "note": "3d5/2 of surface Zr bonded to 6 O, and to Br of the species; its sort is unchecked against measurements", "r²SCAN": 0.09, "HSE06": 0.09, "PBEsol": 0.09}, {"member": "HI", "note": "3d5/2 of surface Zr bonded to 6 O, and to I of the species; its sort is unchecked against measurements", "r²SCAN": 0.03, "HSE06": 0.04, "PBEsol": 0.03}], "agreement": {"margin": 0.1, "all methods": {"on_each_member's_sign": {"agree": 2, "disagree": 0, "too_close_to_tell": 2}, "on_each_pair's_order": {"agree": 1, "disagree": 0, "too_close_to_tell": 5}}, "HSE06 against r²SCAN": {"on_each_member's_sign": {"agree": 2, "disagree": 0, "too_close_to_tell": 2}, "on_each_pair's_order": {"agree": 1, "disagree": 0, "too_close_to_tell": 5}, "mean_difference": 0.0075, "mean_absolute_difference_as_percent_of_the_mean_size": null, "mean_absolute_difference_in_changes_between_members_as_percent_of_their_mean_size": null}, "PBEsol against r²SCAN": {"on_each_member's_sign": {"agree": 2, "disagree": 0, "too_close_to_tell": 2}, "on_each_pair's_order": {"agree": 1, "disagree": 0, "too_close_to_tell": 5}, "mean_difference": 0.0025, "mean_absolute_difference_as_percent_of_the_mean_size": null, "mean_absolute_difference_in_changes_between_members_as_percent_of_their_mean_size": null}}}]}